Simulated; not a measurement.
{"formula": "K3Y(BO3)2", "space_group": "P-3m1", "property": "orbital make-up of the electronic states", "method": {"name": "r²SCAN, with Löwdin's projections of the states", "program": "our DFT code", "known_error": "In our tests on 61 crystals, our DFT code and VASP agreed within 0.05 eV on a centre and 1 point on a share nine times in ten, but another choice of orbitals often changes a share by 10 to 60% of itself, and typically moves a centre by 0.1 eV, or by 0.3 for an early metal's d and 0.7 for a metal's p."}, "notes": ["Our DFT code projects the states on free atoms' orbitals, made orthogonal by Löwdin's method, and our own script averages over energy, so counts and shares are approximate.", "A shell's centre is the mean energy of the middle 80% of its filled states, over all its element's atoms, and its marks are the means around their 10% and 90% points. Its count includes its share of the bonds, so a formally empty shell has one too.", "What a shell has below the lowest energy that is counted, as in the 2s bands of N, O and F, is left out, so its count can be short.", "Energies are from the valence-band top, and states are counted down to −12 eV, or −17 for K 3p. A shell may have gaps between its marks, so its centre is a mean and needn't be a level. Weight in a distant band can pull a mark far out, and the centre too.", "The shares of the highest filled and the lowest empty state are means over any states that are degenerate with them. Those within 0.3 eV can differ, since a flatter band nearby can outweigh that state.", "The d shell of Y is wide enough to take in part of the neighbours' states, so its weight in the filled states can be too high.", "The remaining notes are on the crystal's structure and ground state.", "The gap in r²SCAN is typically 20 to 30% too narrow, by our tests."], "caution": "Some of these results are doubtful; see the notes after them.", "structure": {"cell": {"a": 5.524, "c": 6.797}, "sites": [["K", "1a", 0, 0, 0], ["K", "2d", "1/3", "2/3", 0.2571], ["Y", "1b", 0, 0, 0.5], ["B", "2d", "1/3", "2/3", 0.702], ["O", "6i", 0.1887, 0.8113, 0.7012]], "relaxed_in": "r²SCAN", "starting_structure": "a calculated one from the Alexandria database"}, "values": {"filled_shells": {"K 3p": {"electrons_per_atom": 6.0, "centre_eV": -12.54, "lower_mark_eV": -12.8, "upper_mark_eV": -12.4}, "Y 4d": {"electrons_per_atom": 1.2, "centre_eV": -3.24, "lower_mark_eV": -5.8, "upper_mark_eV": -1.3}, "B 2p": {"electrons_per_atom": 1.1, "centre_eV": -4.22, "lower_mark_eV": -4.8, "upper_mark_eV": -3.7}, "O 2p": {"electrons_per_atom": 5.0, "centre_eV": -2.58, "lower_mark_eV": -5.3, "upper_mark_eV": -0.8}}, "shares_within_0.3_eV_of_the_valence_band_top_percent": {"O 2p": 98, "the rest": 1}, "shares_within_0.3_eV_of_the_conduction_band_bottom_percent": {"Y 4d": 8, "O 2p": 2, "B 2p": 2, "the rest": 89}, "shares_of_the_highest_filled_state_percent": {"O 2p": 99, "the rest": 1}, "shares_of_the_lowest_empty_state_percent": {"Y 4d": 7, "B 2p": 2, "O 2p": 1, "the rest": 90}}, "ground_state": {"method": "r²SCAN", "program": "our DFT code", "energy_above_hull_meV_per_atom": 6, "magnetic_order": "none"}, "notes_on_the_results": {"notes": ["The highest energy at which K 3p holds most of the states is −12.31 eV, and the next band begins 5.90 eV above that.", "The rest of the states lies in shells that aren't named, such as most elements' outer s, or in no orbital, as between the atoms. At the conduction-band bottom it is so large that the named shells are a poor description. Most metals' empty p shells aren't projected on, so their neighbours' counts and shares take in part of that weight.", "The remaining notes are on the crystal's structure and ground state.", "The crystal lies 6 meV per atom above another structure of this formula, one from the Materials Project in space group Pnnm."]}, "run_times": {"this_property": ["Our DFT code, r²SCAN single point with density of states (12 atoms, 144 k-points, 1,152-point k-mesh for the density of states): 15 s on 16 vCPUs (Intel Xeon)."]}}